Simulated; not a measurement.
{"formula": "TlCdI3", "space_group": "Pnma", "property": "Bader charges", "method": {"name": "r²SCAN+rVV10, with Bader's analysis of the density", "program": "our DFT code", "known_error": "In our tests on over 100 crystals, our DFT code's and VASP's mean charges of an element differed by 0.01 e in the median, and by about 0.3 e at most, in perchlorates, where our DFT code's match a calculation with all the electrons."}, "notes": ["A Bader charge is not an oxidation state: in a salt it's usually smaller, and in an alloy it also counts how the atoms share the space.", "Our own script averages the atoms' charges, and gives any maximum of the density on a bond between two like atoms of a non-metal or metalloid to those atoms.", "The values leave out spin–orbit coupling.", "The remaining notes are on the crystal's structure and ground state.", "Without spin–orbit coupling, the gap in r²SCAN+rVV10 of a halide of Tl or Pb is typically about 10% too narrow.", "With spin–orbit coupling a gap in r²SCAN+rVV10 is usually too narrow, so it needn't be nearer the real one than the gap without."], "caution": "The crystal's structure or ground state is in some doubt; see the notes after the results.", "structure": {"cell": {"a": 10.08, "b": 4.394, "c": 16.24}, "sites": [["Tl", "4c", 0.0596, 0.25, 0.176], ["Cd", "4c", 0.333, 0.25, 0.9444], ["I", "4c", 0.2087, 0.25, 0.7846], ["I", "4c", 0.3377, 0.25, 0.5106], ["I", "4c", 0.477, 0.25, 0.1078]], "relaxed_in": "r²SCAN+rVV10", "starting_structure": "a calculated one from the Materials Project"}, "values": {"mean_charges_e": {"Tl": 0.63, "Cd": 0.9, "I": -0.51}, "mean_basin_volumes_Å3": {"Tl": 32.1, "Cd": 18.7, "I": 43.0}}, "ground_state": {"method": "r²SCAN+rVV10", "program": "our DFT code", "energy_above_hull_meV_per_atom": 2, "magnetic_order": "none"}, "notes_on_the_results": {"notes": ["The remaining notes are on the crystal's structure and ground state.", "Learned potentials relaxed some other structures of this formula and put them higher, and DFT didn't calculate them, so one may still be lower.", "The ground state's band edges weren't searched for again with spin–orbit coupling, so its gap with that may be too wide."]}, "run_times": {"this_property": ["Our DFT code, r²SCAN+rVV10 single point with Bader charges (20 atoms, 60 k-points): 28 s on 16 vCPUs (AMD EPYC)."]}}